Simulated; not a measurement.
{"formula": "TiCoAs", "space_group": "Pnma", "property": "Seebeck coefficient against doping and temperature", "of": {"carriers": "electrons"}, "method": {"name": "Boltzmann equation at a constant relaxation time, on r²SCAN's bands with spin–orbit coupling", "program": "The DFT code and BoltzTraP2 26.3.1", "known_error": "In our tests on six undoped semimetals at 300 K, it had the wrong sign in four, and missed the measured coefficients by 9 to 177 μV/K. In later tests with the DFT code on ScAs and WSi₂, whose bands overlap by over 1 eV, it had the right signs, and missed their small coefficients by up to 7 μV/K. Our only test on a doped crystal whose bands overlap by over 0.1 eV in r²SCAN was Cu₃SbSe₄, which is really a semiconductor, and there it missed measured coefficients by up to 340 μV/K."}, "notes": ["BoltzTraP2 interpolated the bands from 548 k-points that symmetry leaves distinct, and misses further points near the edges by about 3 meV.", "Each mass is that of one parabolic band with as many electrons and the same conductivity or Seebeck coefficient. Those are of the electrons alone, and count the undoped crystal's own among them.", "The values without an axis are for grains of all orientations side by side.", "While one sign of carrier conducts, the coefficient depends on how the relaxation time changes with energy, and not on its length. The second set of values has scattering in proportion to the density of states, which in doped crystals missed measurements by more, nearly always falling short, and sometimes had the wrong sign. Among undoped semimetals it had the measured sign in CoSi, NbP, NbAs, TaAs and ScAs, but on r²SCAN's bands not in Fe₂VAl.", "Doping only moves the Fermi level in the static crystal's bands, which is crude at 10²¹ per cm³. Phonon drag and polarons are left out, and whether the crystal can be so doped or so heated isn't calculated.", "The remaining notes are on the crystal's structure and ground state.", "r²SCAN puts the magnetic metals Cr, Fe and Co too low in energy beside many of their compounds, so one that has been made can seem unstable, most of all where that element is among its competing phases."], "caution": "Some of these results are doubtful; see the notes after them.", "values": {"net_doping_per_cm3": [1e+18, 1e+19, 1e+20, 1e+21], "seebeck_coefficient_microvolt_per_K": {"300 K": [-4, -5, -14, -39], "600 K": [-11, -11, -16, -47], "900 K": [-8, -8, -11, -34]}, "seebeck_coefficient_with_scattering_by_density_of_states_microvolt_per_K": {"300 K": [-56, -56, -52, -10], "600 K": [-50, -50, -48, -20], "900 K": [-37, -37, -35, -20]}, "seebeck_coefficient_by_axis_microvolt_per_K": {"a": {"300 K": [39, 38, 33, -27], "600 K": [29, 28, 24, -22], "900 K": [17, 16, 13, -17]}, "b": {"300 K": [-3, -4, -15, -46], "600 K": [-13, -14, -19, -52], "900 K": [-9, -10, -12, -35]}, "c": {"300 K": [-40, -41, -46, -35], "600 K": [-33, -34, -37, -52], "900 K": [-21, -21, -23, -43]}}, "conductivity_over_relaxation_time_1e18_per_ohm_m_s": {"300 K": [18, 18, 18, 30], "600 K": [25, 25, 25, 30], "900 K": [32, 32, 32, 34]}, "conductivity_over_relaxation_time_by_axis_1e18_per_ohm_m_s": {"a": {"300 K": [14, 14, 13, 14], "600 K": [16, 16, 16, 16], "900 K": [20, 20, 20, 20]}, "b": {"300 K": [22, 22, 22, 40], "600 K": [33, 33, 33, 42], "900 K": [43, 43, 43, 46]}, "c": {"300 K": [17, 18, 18, 35], "600 K": [26, 26, 26, 34], "900 K": [33, 33, 33, 36]}}, "undoped_seebeck_coefficient_microvolt_per_K": {"300 K": -4, "600 K": -11, "900 K": -8}, "undoped_seebeck_coefficient_with_scattering_by_density_of_states_microvolt_per_K": {"300 K": -56, "600 K": -50, "900 K": -37}, "undoped_seebeck_coefficient_by_axis_microvolt_per_K": {"a": {"300 K": 39, "600 K": 29, "900 K": 17}, "b": {"300 K": -2, "600 K": -13, "900 K": -9}, "c": {"300 K": -40, "600 K": -33, "900 K": -21}}, "undoped_conductivity_over_relaxation_time_1e18_per_ohm_m_s": {"300 K": 18, "600 K": 25, "900 K": 32}, "undoped_conductivity_over_relaxation_time_by_axis_1e18_per_ohm_m_s": {"a": {"300 K": 14, "600 K": 16, "900 K": 20}, "b": {"300 K": 22, "600 K": 33, "900 K": 43}, "c": {"300 K": 17, "600 K": 26, "900 K": 33}}, "undoped_carriers_of_each_sign_per_cm3": {"300 K": 2.6e+20, "600 K": 5.6e+20, "900 K": 1e+21}, "fermi_level_above_the_conduction_band_bottom_eV": {"300 K": [0.11, 0.12, 0.12, 0.22], "600 K": [0.14, 0.14, 0.14, 0.21], "900 K": [0.15, 0.15, 0.16, 0.2]}, "conductivity_mass_in_electron_masses": {"300 K": [0.62, 0.62, 0.64, 0.96], "600 K": [0.92, 0.92, 0.94, 1.2], "900 K": [1.4, 1.4, 1.4, 1.6]}, "seebeck_mass_in_electron_masses": {"300 K": [1.4, 1.4, 1.4, 1.4], "600 K": [1.5, 1.5, 1.5, 1.5], "900 K": [1.7, 1.7, 1.7, 1.7]}, "highest_power_factor_over_relaxation_time_1e10_W_per_m_K2_s": {"300 K": 4.5, "600 K": 6.7, "900 K": 4.0}, "doping_at_that_power_factor_per_cm3": {"300 K": 9e+20, "600 K": 1e+21, "900 K": 1e+21}, "seebeck_coefficient_at_that_power_factor_microvolt_per_K": {"300 K": -41, "600 K": -47, "900 K": -34}, "overlap_of_these_bands_eV": 0.19}, "structure": {"cell": {"a": 6.2, "b": 3.679, "c": 6.989}, "sites": [["Ti", "4c", 0.0242, 0.25, 0.1846], ["Co", "4c", 0.1362, 0.25, 0.5623], ["As", "4c", 0.2614, 0.25, 0.8803]], "relaxed_in": "r²SCAN", "starting_structure": "a calculated one from the Materials Cloud three-dimensional crystals database, as copied in the data set Massive Atomic Diversity"}, "ground_state": {"method": "r²SCAN", "program": "dft", "energy_above_hull_meV_per_atom": 95, "magnetic_order": "none"}, "notes_on_the_results": {"notes": ["The undoped crystal's own electrons and holes change the coefficient by 10 μV/K or more up to 10²⁰ per cm³ at 300 K, up to 10²¹ at 600 K and up to 10²¹ at 900 K, and the second set's often at heavier doping and lower temperature too. Those values hang on the overlap, and on giving electrons and holes the same relaxation time. r²SCAN can close a real gap. HSE06 gives these bands no gap.", "The bands have an overlap of 0.19 eV, against an overlap of 0.21 eV without spin–orbit coupling. A narrow gap or an overlap can change much with the method, and these results with it.", "Within 0.3 eV of their bottom, the conduction bands have minima at a point near k = (0.3, 0, 0.4) (4 valleys). Here k is in the reciprocal axes of the conventional cell. Valleys with a barrier of under 15 meV between them count as one.", "If the real crystal has a gap, even HSE06 may leave it too narrow or closed, since the structure was relaxed without one, which can move the bonds that set it.", "The undoped values hang on the overlap, and the coefficient above all on the assumption that electrons and holes have the same relaxation time.", "The highest power factor is sought among the dopings of 10¹⁷ to 10²¹ per cm³ that give the coefficient the carriers' own sign, and leave the Fermi level within 0.5 eV of the overlap. At 600 and 900 K it is still rising at one of those limits. At 300, 600 and 900 K its coefficient is under 100 μV/K in size, so the carriers' own conduction of heat would leave a poor thermoelectric.", "The remaining notes are on the crystal's structure and ground state.", "The crystal lies 95 meV per atom above another structure of this formula, one built by analogy with a form of TiCoSb, in space group F-43m."]}, "run_times": {"this_property": ["r²SCAN+SOC single point with band energies, 5 runs (12 atoms, 320 k-points): from 37 s (bands at 54 k-points) to 57 s (bands at 178 k-points) on 16 vCPUs (AMD EPYC), summing to 4.0 min.", "BoltzTraP2, band interpolation and Boltzmann transport (12 atoms, 17 bands, 548 irreducible k-points): 22 s on 4 vCPUs (Intel Xeon).", "BoltzTraP2, band interpolation and search for valleys (12 atoms, 17 bands, 548 irreducible k-points): 17 s on 4 vCPUs (Intel Xeon).", "Together these used 66 vCPU-minutes."]}}